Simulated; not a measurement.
{"formula": "Rb2NaNiF6", "space_group": "I4/mmm", "property": "relaxed structure and formation energy", "method": {"name": "r²SCAN+U (U = 2.4 eV on Ni)", "program": "dft", "known_error": "On oxides and halides with a U in our tests, it missed measured formation enthalpies by 0.03 eV per atom and volumes by 1% on average. Its competing phases and elements may have used any of our builds. Put on one zero, their energies agreed within 0.13 meV per atom in nine of ten, but about one magnetic run in fifty ended in another state."}, "notes": ["The hull is built from a list of measured and predicted phases of these elements, in the same method. Most of those were relaxed by a learned potential and then loosely by DFT, which in a few left the potential's cell as it was.", "The energies of the metals with a U, and of O₂, F₂ and Cl₂, each have a shift that is fitted to measured formation enthalpies.", "In our tests on fluorides of Cr and Co, the method favoured the metal's higher valence by about 0.2 eV per metal atom, which bears on the energy above the hull.", "A label such as F1 counts that element's sites, in the structure's order.", "The formation energy is relative to bcc Rb, bcc Na, Ni's fitted energy and F₂'s fitted energy.", "Our list of phases has no other structure of this formula, so none was compared.", "In our tests on five chlorides and bromides, the gap in r²SCAN with a U was up to 1.5 eV too narrow. We have tested no fluoride, whose gap may be several eV too narrow.", "r²SCAN+U can choose the wrong magnetic order, or give one to a crystal that really has none.", "With a U, an order of the d orbitals can distort a crystal far more than it really does."], "caution": "Some of these results are doubtful; see the notes after them.", "values": {"formation_energy_eV_per_atom": -2.668, "energy_above_hull_meV_per_atom": 0, "band_gap_eV": 1.13, "gap_is_direct": false, "least_direct_gap_eV": 1.2, "density_g_per_cm3": 4.21, "volume_Å3_per_atom": 14.47, "magnetic_order": "ferromagnetic", "kind_of_order_is_decided_in_this_method": false, "net_moment_μB_per_formula_unit": 1.0, "dimensions_of_bonding": 3, "is_polar": false, "nearest_neighbours_Å": {"Ni–F": 1.82, "Na–F": 2.25, "Rb–F": 2.92}, "neighbours": {"Rb": "12 F (4 at 2.92 and 8 at 2.97 Å) [RbF₁₂ cuboctahedron]", "Na": "6 F (2 at 2.25 and 4 at 2.30 Å) [NaF₆ octahedron]", "Ni": "6 F (4 at 1.82 and 2 at 2.01 Å) [NiF₆ octahedron, uneven bonds]", "F1": "1 Ni at 2.01 Å, 1 Na at 2.25 Å and 4 Rb at 2.92 Å", "F2": "1 Ni at 1.82 Å, 1 Na at 2.30 Å and 4 Rb at 2.97 Å"}, "shortest_distances_of_other_pairs_Å": {"Rb–Na": 3.61, "Rb–Ni": 3.61}, "lowest_mixture_of_other_formulas": [{"formula": "Rb2NiF5", "space_group": "P4/mmm", "share_of_atoms": 0.8, "formation_energy_eV_per_atom": -2.568, "structure_is_by_analogy": true}, {"formula": "NaF", "space_group": "Fm-3m", "share_of_atoms": 0.2, "formation_energy_eV_per_atom": -2.962, "structure_is_from": "the Materials Project"}], "energy_above_that_mixture_meV_per_atom": -21}, "structure": {"cell": {"a": 5.827, "c": 8.525}, "sites": [["Rb", "4d", 0, 0.5, 0.25], ["Na", "2a", 0, 0, 0], ["Ni", "2b", 0, 0, 0.5], ["F", "4e", 0, 0, 0.2641], ["F", "8h", 0.2786, 0.2786, 0]], "relaxed_in": "r²SCAN+U (U = 2.4 eV on Ni)", "before_relaxation": {"source": "a calculated one from the Materials Project", "space_group": "Fm-3m", "cell": {"a": 8.519}, "sites": [["Rb", "8c", 0.25, 0.25, 0.25], ["Na", "4a", 0, 0, 0], ["Ni", "4b", 0.5, 0.5, 0.5], ["F", "24e", 0.2733, 0, 0]]}}, "notes_on_the_results": {"notes": ["A learned potential took the first steps in at least one of the crystal's relaxations, and DFT finished the one that gave this structure. The crystal may be unstable against a distortion of lower symmetry.", "The magnetic order is undecided.", "The lowest orders that were compared lie within 1 meV per magnetic atom of each other, so in this method the crystal would order only below about 10 K, if at all, unless other pairs of spins couple more strongly.", "The starting structure has space group Fm-3m with 10 atoms in the primitive cell.", "Through its 6 F, Na shares corners with 6 Ni. Through its 6 F, Ni shares corners with 6 Na. That count leaves out Rb.", "Occupations of the d shells' natural orbitals, out of 1 for each spin, with U = 2.4 eV on Ni: Ni, majority 1.00 × 3, 0.99, 0.45 and minority 1.00 × 3, 0.30, 0.21.", "The electrons with a U may settle in several states, and this is the lowest that a search found in this cell. The orbitals with a U have less symmetry than the starting structure, and the atoms were free to follow.", "The band gap is indirect, from Γ to the zone-boundary point k = (0.5, 0.5, 0.5). Both edges of the gap belong to the majority spin. The least direct gap within one spin lies at the zone-boundary point k = (0.5, 0.5, 0.5). Here k is in the reciprocal axes of the conventional cell.", "The search for the ground state also went on from the structure and moments of another calculation of this crystal, which had ended lower than its usual starts, and whose times aren't counted here. That calculation began from its own structure, in space group P4/mmm, which may have been a measured one."]}, "run_times": {"relaxation_and_ground_state": ["r²SCAN+U single point, 4 runs (10 atoms, spin-polarised): from 12 s (4×4×4 k-mesh) to 17 s (75 k-points) on 4 vCPUs (AMD EPYC), summing to 57 s.", "r²SCAN+U single point, 2 runs (20 atoms, spin-polarised, light settings): 19 s (100 k-points) and 40 s (108 k-points) on 16 vCPUs (Intel Xeon).", "r²SCAN+U search for the lowest filling of the orbitals, 4 runs (10 atoms, 16 k-points, spin-polarised, light settings): 16 s to 1.9 min each on 4 vCPUs (AMD EPYC), summing to 3.8 min.", "r²SCAN+U search for the lowest filling of the orbitals (10 atoms, 16 k-points, spin-polarised, light settings): 3 s on 16 vCPUs (Intel Xeon).", "r²SCAN+U single point, 14 runs: from 7 s (10 atoms, 75 k-points, light settings) to 24 s (20 atoms, 32 k-points, spin-polarised, light settings) on 4 vCPUs (AMD EPYC), summing to 3.2 min.", "r²SCAN+U single point, 7 runs (spin-polarised): from 8 s (10 atoms, 200 k-points, light settings) to 82 s (20 atoms, 256 k-points) on 16 vCPUs (Intel Xeon), summing to 2.9 min.", "r²SCAN+U relaxation, 11 runs (spin-polarised): from 9 s (10 atoms, 75 k-points, 2 steps) to 57 s (20 atoms, 192 k-points, 2 steps) on 16 vCPUs, summing to 3.8 min.", "r²SCAN+U single point with band energies, 3 runs (10 atoms, 7×7×7 k-mesh, spin-polarised): from 6 s (bands at 10 k-points) to 12 s (bands at 62 k-points) on 16 vCPUs (Intel Xeon), summing to 28 s.", "Together these used 2.7 vCPU-hours."]}}